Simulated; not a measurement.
{"material": "perovskite CaTiO₃ with 2 Nd for Ca and 1 Ca vacancy in 8 formula units, in the lowest arrangement found, stress-free", "wanted": "its permittivity, soft modes and gap, as a capacitor's dielectric", "series": ["perovskite ATiO₃ with 2 Nd for A and 1 A vacancy in 8 formula units, in the lowest arrangement found, stress-free: A changes", "perovskite CaTiO₃ with 2 M for Ca and 1 Ca vacancy in 8 formula units, in the lowest arrangement found, stress-free: M changes"], "method": "Plane-wave PAW DFT in VASP 6.6.1 (a patched build, r10), at 0 K and without spin, in a neutral periodic cell, Ca₅Nd₂Ti₈O₂₄. It has a cutoff of 600 eV, mostly the GW potentials, a correction for Pulay stress, and 8 k-points, moved a quarter of a step off Γ. The 4f shell of Nd is held in the core. The learned potential PET-MAD relaxed all 6 distinct arrangements of the added and missing atoms. It then searched for distortions from 190 shaken starts, and PBEsol relaxed its lowest 6 minima and went on from the lowest. The arrangements had two searches, of which the second and longer favoured symmetric ones, and replaced the first only if PBEsol put it 3 meV per formula unit lower. As the cell repeats, its added Nd atoms form endless rows of sites under 4 Å apart. Each functional relaxed the atoms and the lattice itself, and went on downhill wherever a vibration at Γ was unstable, alone or with a strain, whose stiffness was taken from the learned potential. So only distortions with this cell's period were tried. Force constants are by central differences: along all 114 directions in PBEsol, and along the soft and polar ones (17 in r²SCAN+rVV10 and 17 in the LDA) in the others, with PBEsol's between the rest. Optical permittivities and Born charges are by perturbation theory, which VASP doesn't have for meta-GGAs. So each permittivity that is labelled r²SCAN+rVV10 has that functional's structure and forces, but PBEsol's optical part and Born charges on that structure. For fields of 1 MV/cm, the atoms are relaxed at fixed strain under the field's forces on their zero-field Born charges, with the symmetry that the field leaves. Gaps are on a finer mesh through Γ. A hybrid's is for the r²SCAN+rVV10 structure, as PBEsol's gap there plus the hybrid's change from it on a coarse mesh. The dielectric-dependent hybrid is PBE0 with its share of exact exchange set to 1 over PBEsol's mean optical permittivity there.", "definitions": "Permittivities are relative and at fixed strain, for one domain with classical ions at 0 K, and have no part from moving walls, hopping defects or carriers. a, b and c are the conventional axes of the ideal perovskite structure, as this cell deforms them. Where it shears them, values along a, b and c are along the three perpendicular directions that lie nearest to them. A mean is a third of the trace. A numerical range is for every force constant being 0.1 eV/Å² stiffer or softer, and a permittivity is given as over a value where a direction that carries a dipole is too flat to resolve. The permittivity between two fields is the change in electric displacement over the change in field, each applied to the relaxed cell. An axis's soft mode is the lowest transverse vibration that gives at least a tenth of the ions' permittivity along it, or else the one that gives most. Where several give about a tenth, a slight change in the forces can change which that is. A negative frequency is an imaginary one. A polar distortion is one that allows a polarisation which the ions on their ideal sites wouldn't, and may be only a dopant's off-centring. Shifts are from the nearest ideal sites, less the anions' mean shift. Their polarisation has no part from the electrons, and includes that of the atoms that move around a dopant or vacancy, which isn't ferroelectricity. Space groups hold within 0.012 Å, and coordinations are Hoppe's effective ones. A cell's framework is the bonds of the cations on Ti's sites, up to 1.3 times each one's mean length. The cell counts as its phase while it keeps most of the ideal framework's bonds, gains few others, and keeps roughly its shape, so it may be tilted, distorted, or rebuilt around a dopant.", "known_errors": ["Against measurements, where the first method is judged by marks that were set beforehand. In these checks alone, a cell with any polar distortion counts as having a 1/ε of 0, since none of the measured crystals is ferroelectric.", "1/ε of titanates and KTaO₃ at room temperature, in r²SCAN+rVV10, PBEsol and the LDA: 5 values are off by a mean 46%, 61% and 32%, or with signs −43%, −61% and −12% (mark 20%). That misses. Scored again afterwards, with each polar cell's own permittivity: 5 values are off by a mean 36%, 42% and 32%, or with signs −33%, −41% and −12%.", "1/ε of rutile, titanates and BaZrO₃ under 50 K, in r²SCAN+rVV10, PBEsol and the LDA: 6 values are off by a mean 32%, 49% and 31%, or with signs −27%, −49% and −2.7% (mark 20%). That misses.", "1/ε between undoped oxides or their axes, in r²SCAN+rVV10, PBEsol and the LDA: 20 changes are off by 23%, 24% and 26% of their mean size (mark 50%); the sign is right in 20, 20 and 20 of 20 (mark 80%). That passes. Scored again afterwards, with each polar cell's own permittivity: 20 changes are off by 24%, 26% and 26% of their mean size; the sign is right in 20, 19 and 20 of 20.", "1/ε with doping or alloying, in rutile, perovskites and MgO, where Al in rutile has only a sign, in r²SCAN+rVV10, PBEsol and the LDA: 7 changes are off by 132%, 122% and 136% of their mean size (mark 50%); the sign is right in 8, 5 and 7 of 10 (mark 80%). That misses. Scored again afterwards, with each polar cell's own permittivity: 7 changes are off by 62%, 72% and 63% of their mean size; the sign is right in 8, 6 and 7 of 10.", "Whether a crystal, alloy or strained film is ferroelectric when cold, in r²SCAN+rVV10, PBEsol and the LDA: it's right in 17, 15 and 17 of 19 (mark 80%). That passes.", "SrTiO₃'s permittivity between ±1 MV/cm at room temperature, from a fit that is probably extrapolated, and which of two directions in rutile a field lowers more, in r²SCAN+rVV10, PBEsol and the LDA: 1 value is off by 39%, 54% and 17%, or with signs 39%, 54% and 17% (mark 30%); the sign is right in 1, 1 and 1 of 1 (mark 100%). That misses.", "Undoped oxides' soft modes at room temperature, in r²SCAN+rVV10, PBEsol and the LDA: 11 values are off by a mean 17%, 27% and 15%, or with signs −14%, −27% and −9% (mark 15%). That misses.", "Undoped oxides' lattice constants at room temperature, in r²SCAN+rVV10, PBEsol and the LDA: 12 values are off by a mean 0.2%, 0.3% and 1.2%, or with signs −0.2%, −0.3% and −1.2% (mark 0.5%). That passes.", "Undoped oxides' optical permittivity, which for the first method is PBEsol's on its structure, in r²SCAN+rVV10, PBEsol and the LDA: 7 values are off by a mean 15%, 16% and 15%, or with signs 15%, 16% and 15% (mark 10%). That misses.", "Undoped oxides' gaps, mostly optical ones, in HSE06, the dielectric-dependent hybrid, r²SCAN+rVV10, PBEsol and the LDA: 18 values are off by a mean 8%, 6%, 29%, 42% and 40%, or with signs −2.6%, 3.0%, −29%, −42% and −40% (mark 10%); 11 changes are off by 38%, 20%, 38%, 48% and 43% of their mean size (mark 50%); the sign is right in 10, 11, 10, 9 and 10 of 11 (mark 80%). That passes.", "Undoped CaTiO₃'s permittivity in r²SCAN+rVV10 is about 290 to 590 along its axes, against a measured 170 at room temperature (quoted by Železný and others).", "A ferroelectric cell's permittivity is that of one frozen domain. So a dopant or strain that makes it more polar can lower it here, and yet raise it at room temperature, by bringing the Curie point nearer. No such permittivity has a check against measurements.", "A finer k-mesh moved a soft mode's force constant by up to 0.1 eV/Å² in rutile, anatase and SrTiO₃, which is about 3% of a permittivity of 100, and 30% of one of 1,000. Equivalent axes can differ by as much. Four cases were repeated whole on finer meshes, which moved their gaps by under 1%.", "In the first 63 repeats in Quantum ESPRESSO, with other potentials, PBEsol's 1/ε differed by a median 3%. Soft crystals differed more: KTaO₃'s permittivity was about 330 here and 2,500 there, and BaO's 109 and 75.", "A doped cell is one arrangement, and not an average over them. So the arrangement, and the cell's shape, can decide the sign of a change, and of a trend with the share.", "The learned potential slightly favours polar forms. Of the first 135 cells that were searched again from another seed, two ended lower, by 1 and 4 meV per formula unit. "], "doubts": ["Some of these results are doubtful; see the notes after them."], "static_permittivity_along_a_b_c": {"r²SCAN+rVV10": [105, 50.9, 169], "PBEsol": [107, 44.1, 207], "LDA": [85.5, 48.9, 156]}, "mean_static_permittivity": {"r²SCAN+rVV10": 108, "PBEsol": 119, "LDA": 96.7}, "optical_permittivity_along_a_b_c": {"PBEsol on the r²SCAN+rVV10 structure": [6.22, 5.81, 5.98], "PBEsol": [6.19, 5.75, 5.94], "LDA": [6.26, 5.9, 6.01]}, "along c (the most polarisable axis in PBEsol)": {"static_permittivity's_numerical_range": {"r²SCAN+rVV10": [140, 229], "PBEsol": [161, 351], "LDA": [124, 265]}, "permittivity_between_fields_of_±1_MV_per_cm": {"r²SCAN+rVV10": 129, "PBEsol": 137, "LDA": 118}, "polarisation_gained_in_each_field_uC_per_cm2": {"r²SCAN+rVV10": [11.33, 11.33], "PBEsol": [12.03, 12.03], "LDA": [10.33, 10.33]}, "energy_stored_in_each_field_J_per_cm3": {"r²SCAN+rVV10": [5.05, 5.05], "PBEsol": [5.09, 5.09], "LDA": [4.59, 4.59]}}, "soft_mode_along_a_b_c_per_cm": {"r²SCAN+rVV10": [117, 86, 54], "PBEsol": [113, 90, 45], "LDA": [119, 89, 43]}, "its_share_of_the_ions'_permittivity": {"r²SCAN+rVV10": [0.3, 0.42, 0.59], "PBEsol": [0.26, 0.34, 0.6], "LDA": [0.19, 0.37, 0.44]}, "the_cell's_lowest_and_highest_optical_vibration_per_cm": {"PBEsol": [45, 815]}, "gap_eV": {"r²SCAN+rVV10": 2.87, "PBEsol": 2.47, "LDA": 2.43, "HSE06": 4.03, "dielectric-dependent hybrid": 4.0}, "dielectric-dependent_hybrid's_share_of_exact_exchange": 0.167, "space_group": {"r²SCAN+rVV10": "Pmm2, with a polar distortion", "PBEsol": "Pmm2, with a polar distortion", "LDA": "Pmm2, with a polar distortion"}, "a_b_c_A": {"r²SCAN+rVV10": [3.818, 3.861, 3.808], "PBEsol": [3.81, 3.865, 3.799], "LDA": [3.78, 3.818, 3.768]}, "angles_deg": {"r²SCAN+rVV10": [90.0, 90.0, 90.0], "PBEsol": [90.0, 90.0, 90.0], "LDA": [90.0, 90.0, 90.0]}, "volume_per_formula_unit_A3": {"r²SCAN+rVV10": 56.15, "PBEsol": 55.95, "LDA": 54.37}, "mean_polar_shift_of_Ti_along_a_b_c_A": {"r²SCAN+rVV10": [0.0, -0.135, 0.0], "PBEsol": [0.0, -0.146, 0.0], "LDA": [0.0, -0.126, 0.0]}, "polarisation_of_the_ions'_shifts_by_formal_charges_uC_per_cm2": {"r²SCAN+rVV10": 26.0, "PBEsol": 28.3, "LDA": 25.8}, "mean_angle_at_the_anions_that_join_octahedra_deg": {"r²SCAN+rVV10": 155.3, "PBEsol": 154.7, "LDA": 154.6}, "what_explains_them_in_r²SCAN+rVV10": {"by_element": {"Ca": {"mean_bond_A": 2.44, "shortest_bond_A": 2.286, "coordination": 6.9, "largest_shift_A": 0.41, "mean_PBEsol_born_charge_along_a_b_c_e": [2.55, 2.54, 2.5]}, "Nd": {"mean_bond_A": 2.548, "shortest_bond_A": 2.482, "coordination": 10.0, "largest_shift_A": 0.26, "mean_PBEsol_born_charge_along_a_b_c_e": [3.85, 4.28, 3.73]}, "Ti": {"mean_bond_A": 1.939, "shortest_bond_A": 1.832, "coordination": 5.6, "largest_shift_A": 0.18, "mean_PBEsol_born_charge_along_a_b_c_e": [6.85, 6.03, 6.45]}, "O": {"largest_shift_A": 0.45, "mean_PBEsol_born_charge_along_a_b_c_e": [-3.13, -2.9, -2.98]}}, "framework's_bonds": {"ideal": 48, "lost": 0, "new": 0}, "valence_edge": {"over_the_mean_potential_at_the_oxygen_cores_eV": 121.99, "elements'_shares": {"O": 0.96}}, "conduction_edge": {"over_the_mean_potential_at_the_oxygen_cores_eV": 124.86, "elements'_shares": {"Ti": 0.93}}}, "changes": {"from": "perovskite CaTiO₃, stress-free", "1000 over the mean static permittivity": {"r²SCAN+rVV10": 7.3, "PBEsol": 8.2, "LDA": 5.1, "methods_agree_on_the_sign": "yes", "note": "In PBEsol this change is only an estimate, since a direction in the cell that it's compared with is too flat to resolve. With a force constant of 0.02 eV/Å² there, 1000 over that cell's permittivity is 0.2, but it could be from 0 to 0.9."}, "the permittivity between fields of ±1 MV/cm along the most polarisable axis": {"r²SCAN+rVV10": -62.0, "PBEsol": -71.0, "LDA": -31.0, "methods_agree_on_the_sign": "yes"}, "the gap, in eV": {"r²SCAN+rVV10": 0.03, "PBEsol": 0.04, "LDA": 0.01, "HSE06": 0.06, "dielectric-dependent hybrid": 0.14, "methods_agree_on_the_sign": "too close to tell"}}, "r²SCAN+rVV10_structure": {"cell_A": [[7.637, 0.0, 0.0], [0.0, 7.723, 0.0], [0.0, 0.0, 7.617]], "fractional_positions": {"Ca": "0.0000 0.9913 0.0000; 0.0000 0.4551 0.0000; 0.5000 0.0211 0.0000; 0.5000 0.9667 0.5000; 0.5000 0.5034 0.5000", "Nd": "0.0000 0.9744 0.5000; 0.0000 0.4802 0.5000", "Ti": "0.2584 0.2434 0.2504; 0.2584 0.2434 0.7496; 0.2526 0.7372 0.2388; 0.2526 0.7372 0.7612; 0.7416 0.2434 0.2504; 0.7416 0.2434 0.7496; 0.7474 0.7372 0.2388; 0.7474 0.7372 0.7612", "O": "0.2107 0.2141 0.0000; 0.0000 0.2279 0.2960; 0.2753 0.0067 0.2927; 0.2793 0.3034 0.5000; 0.0000 0.2279 0.7040; 0.2753 0.0067 0.7073; 0.2801 0.8041 0.0000; 0.0000 0.7957 0.2254; 0.2041 0.5053 0.2246; 0.2091 0.7261 0.5000; 0.0000 0.7957 0.7746; 0.2041 0.5053 0.7754; 0.7893 0.2141 0.0000; 0.5000 0.2705 0.2158; 0.7247 0.0067 0.2927; 0.7207 0.3034 0.5000; 0.5000 0.2705 0.7842; 0.7247 0.0067 0.7073; 0.7199 0.8041 0.0000; 0.5000 0.7270 0.2916; 0.7959 0.5053 0.2246; 0.7909 0.7261 0.5000; 0.5000 0.7270 0.7084; 0.7959 0.5053 0.7754"}}, "notes_on_the_results": {"doubts": ["In r²SCAN+rVV10, PBEsol and the LDA a vibration that carries a dipole is so soft that the static permittivity along c (the most polarisable axis in PBEsol) is uncertain by more than 20%.", "In r²SCAN+rVV10, PBEsol and the LDA the cell is polar, so its permittivity may be a frozen ferroelectric's, and far from that at room temperature."]}, "run_times": ["a search with the learned potential PET-MAD (39 atoms): 285 s on 16 vCPUs (AMD EPYC).", "a search with the learned potential PET-MAD (39 atoms): 225 s on 32 vCPUs (Intel Xeon).", "PBEsol relaxation in VASP, 7 runs (39 atoms): 269 to 491 s each on 32 vCPUs (AMD EPYC, Intel Xeon).", "PBEsol forces on displaced atoms in VASP, 4 runs (39 atoms): 1,489 to 1,828 s each on 32 vCPUs (AMD EPYC).", "r²SCAN+rVV10 relaxation in VASP (39 atoms): 932 s on 32 vCPUs (Intel Xeon).", "PBEsol permittivity and Born charges by perturbation theory in VASP, 2 runs (39 atoms): 1,494 to 1,664 s each on 32 vCPUs (AMD EPYC).", "r²SCAN+rVV10 forces on displaced atoms in VASP, 3 runs (39 atoms): 910 to 1,393 s each on 32 vCPUs (AMD EPYC, Intel Xeon).", "r²SCAN+rVV10 relaxation under constant forces in VASP, 2 runs (39 atoms): 873 to 1,325 s each on 32 vCPUs (Intel Xeon).", "r²SCAN+rVV10 levels on a fine mesh in VASP (39 atoms): 548 s on 32 vCPUs (Intel Xeon).", "PBEsol relaxation under constant forces in VASP (39 atoms): 578 s on 32 vCPUs (AMD EPYC).", "PBEsol levels on a fine mesh in VASP, 2 runs (39 atoms): 353 to 384 s each on 32 vCPUs (Intel Xeon).", "LDA relaxation in VASP (39 atoms): 340 s on 32 vCPUs (Intel Xeon).", "LDA forces on displaced atoms in VASP (39 atoms): 1,617 s on 32 vCPUs (AMD EPYC).", "LDA permittivity and Born charges by perturbation theory in VASP (39 atoms): 1,877 s on 32 vCPUs (AMD EPYC).", "LDA relaxation under constant forces in VASP (39 atoms): 519 s on 32 vCPUs (AMD EPYC).", "LDA levels on a fine mesh in VASP (39 atoms): 433 s on 32 vCPUs (AMD EPYC).", "HSE06 single point in VASP (39 atoms): 1,162 s on 32 vCPUs (AMD EPYC).", "dielectric-dependent hybrid single point in VASP (39 atoms): 855 s on 32 vCPUs (AMD EPYC)."]}